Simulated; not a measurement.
{"formula": "BaIn2Bi", "space_group": "Cmcm", "property": "optical response and colour of a metal", "method": {"name": "r²SCAN+rVV10", "program": "dft", "known_error": "In our tests on 21 metals, its reflectance near 633 nm missed the measured one by 4 percentage points in the median, but by 19 to 28 in copper, TiN and AuAl₂, and in an earlier test by 38 in VN."}, "notes": ["The spectrum is that of independent particles, without local fields or spin–orbit coupling. The free electrons' damping isn't calculated, but taken as 0.1 eV. The transitions between bands are smeared by 0.1 eV, and their lifetimes, which would smooth peaks and dips, are left out.", "A reflectance is a flat surface's at normal incidence, and the colour is that of its mirror reflection in daylight. They and ε are means over polarisations. The film is free-standing and has that mean ε, and the sunlight is AM1.5G. The sphere is far smaller than the wavelength, and a value for a range is a mean over photon energy. The dip is the lowest clear local minimum from 390 to 750 nm, and its place is only rough.", "The lowest plasmon is taken as the first energy at which ε₁ rises through zero with an ε₂ under 2, or under 5 if that zero is sharp. The strongest peak of energy loss can lie far higher. Over 8 eV ε₁ often grazes zero, so the plasmon can be many eV wide, and another zero could have counted. Its energy hasn't been tested against measurement."], "structure": {"cell": {"a": 4.832, "b": 20.876, "c": 5.37}, "sites": [["Ba", "4c", 0, 0.1007, 0.25], ["In", "4c", 0, 0.3208, 0.25], ["In", "4c", 0, 0.7418, 0.25], ["Bi", "4c", 0, 0.4614, 0.25]], "relaxed_in": "r²SCAN+rVV10", "starting_structure": "a calculated one from the Alexandria database"}, "values": {"unscreened_plasma_energy_of_free_electrons_eV": 4.57, "least_unscreened_plasma_energy_over_polarisations_eV": 3.5, "polarisation_of_plasmon_and_onset": "along c", "lowest_plasmon_eV": 10.24, "interband_onset_eV": null, "reflectance_percent": {"450 nm": 54, "550 nm": 50, "633 nm": 45, "650 nm": 46}, "permittivity_at_633_nm": {"ε1": 3.8, "ε2": 15}, "dip_in_reflectance": {"wavelength_nm": 630, "reflectance_percent": 45}, "interband_ε2": {"0.5 eV": 24, "0.75 eV": 22, "1 eV": 26, "1.25 eV": 16, "1.5 eV": 13, "2 eV": 15, "3 eV": 12, "5 eV": 5.2}, "colour_CIELAB": {"L*": 76, "a*": -3, "b*": -4, "C*": 5}, "sunlight_absorbed_by_an_opaque_piece_percent": 44, "daylight_through_a_10_nm_film_percent": 26, "width_of_hyperbolic_range_eV": 0.0, "absorption_of_a_small_sphere_in_water_um2_per_um3": {"400 to 700 nm": 16, "700 to 1350 nm": 7.9}, "mean_interband_ε2_from_800_to_2500_nm": 20}, "ground_state": {"method": "r²SCAN+rVV10", "program": "dft", "energy_above_hull_meV_per_atom": 50, "magnetic_order": "none"}, "notes_on_the_results": {"notes": ["The free electrons' plasma energy is 4.57 eV (4.2 along a, 3.5 along b and 5.8 along c). The plasmon is given for light polarised along c, where the crystal conducts best. With the transitions between bands, the lowest plasmon lies at 10.24 eV, where that polarisation's ε₁ rises through zero and ε₂, with the free electrons' part, is 0.31.", "Up to 8 eV, the mean ε₂ of the transitions between bands has a local peak of 19 at 2.4 eV. For light polarised along c, the ε₂ of the transitions between bands is already over 1 at 0.3 eV, the lowest energy that is looked at, so no onset is given. A clear window, in which it stays under 1 just above the plasmon, is looked for only where the plasmon lies under 5 eV.", "At 633 nm, by axis, ε is 3.9 + 9.5i along a, 9.5 + 19i along b and −2.1 + 15i along c. Depending on the polarisation, it reflects 36% along a, 48% along b and 52% along c, a contrast of 16 points.", "The absorption of a small sphere of it in water has no strong, clear peak between 0.5 and 5 eV, but rises to 96 μm² per μm³ by 5 eV. The sphere's plasmon needs ε₁ near −3.5 and a small ε₂.", "From 1.29 eV to 3.35 eV, ε₁ is negative for one polarisation and positive for another, and that is the widest of several such stretches. But to count as hyperbolic it has to be larger in size than ε₂ in both, and no such range is 0.05 eV wide. Within that stretch it comes nearest at 1.60 eV, where ε is 1.5 + 11i along a, 7.7 + 15i along b and −7.2 + 14i along c."]}, "run_times": {"this_property": ["r²SCAN+rVV10 single point with independent-particle optics (8 atoms, 216 k-points, 108-point k-mesh for the optics, 136 bands, k·p interpolation between the k-points): 98 s on 4 vCPUs (AMD EPYC)."]}}